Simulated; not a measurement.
{"formula": "SnF4", "space_group": "I4_1/amd", "property": "band gap", "method": {"name": "HSE06, without phonons or spin–orbit coupling, but for the values that name the coupling", "program": "dft", "known_error": "In our tests on ten ionic halides to which it gave 4 to 6 eV, HSE06 was 1.1 to 2.6 eV narrower than the measured band gap."}, "notes": ["The change that spin–orbit coupling makes to the gap is from HSE06 made self-consistent with it."], "structure": {"origin_choice": 2, "cell": {"a": 6.36, "c": 5.83}, "sites": [["Sn", "4a", 0, 0.75, 0.125], ["F", "16h", 0, 0.0574, 0.1915]], "relaxed_in": "r²SCAN", "starting_structure": "a calculated one from the Open Quantum Materials Database"}, "values": {"band_gap_eV": 5.73, "gap_type": "direct", "valence_top_at": "Γ", "conduction_bottom_at": "Γ", "least_direct_gap_eV": 5.73, "band_gap_with_spin_orbit_eV": 5.73, "least_direct_gap_with_spin_orbit_eV": 5.73}, "ground_state": {"method": "r²SCAN", "program": "dft", "energy_above_hull_meV_per_atom": 7, "band_gap_eV": 4.38, "band_gap_with_spin_orbit_eV": 4.39, "magnetic_order": "none"}, "notes_on_the_results": {"notes": ["The remaining notes are on the crystal's structure and ground state.", "The crystal lies 7 meV per atom above another structure of this formula, a measured one (COD 1528582) in space group I4/mmm."]}, "run_times": {"this_property": ["HSE06 single point with band energies (10 atoms, 45 k-points, bands at 6 k-points): 14 s on 16 vCPUs (AMD EPYC).", "HSE06 single point (10 atoms, 3×3×3 k-mesh): 6 s on 16 vCPUs (AMD EPYC).", "HSE06+SOC single point (10 atoms, 3×3×3 k-mesh): 22 s on 16 vCPUs (AMD EPYC).", "Together these used 11 vCPU-minutes."]}}